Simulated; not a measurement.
{"formula": "BaZn2As2", "space_group": "P-3m1", "property": "phonon spectrum", "method": {"name": "harmonic phonons by finite displacements in r²SCAN", "program": "The DFT code for the forces and phonopy 4.13 for the interpolation, with our own scripts for the force constants and sums", "known_error": "In our tests of r²SCAN on insulators without moments, the highest optical frequency at Γ, without any longitudinal shift, was typically 1.3% from the measured one (91 crystals) and the entropy at 298 K 1.2% (62), with nine in ten within about 6 and 4%, but one soft polar mode was 30% too low."}, "notes": ["The force constants are from frozen waves at 8 distinct wavevectors, on a superlattice that is at least 15 Å across.", "The LO–TO splitting is from Born charges and ε∞ found by perturbation theory with r²SCAN.", "The optical frequencies at Γ are without the shift of the longitudinal modes.", "The sums over the modes are given whether or not the crystal survives to each temperature, and leave out anharmonicity and thermal expansion.", "An instability between the calculated wavevectors could be missed, as could a weak one to a uniform strain.", "The Debye temperature is that of a Debye spectrum with the same mean frequency, and can lie far from the usual one, which rests on the sound waves.", "The dispersion's lines are in the reciprocal axes of the conventional cell, and run from Γ up to the wave that doubles the primitive cell. A point with * is interpolated, which is least sure for the lowest branches, and can make a real mode imaginary. At ζ = 0 the longitudinal modes have their shift for that direction."], "structure": {"cell": {"a": 4.279, "c": 7.594}, "sites": [["Ba", "1a", 0, 0, 0], ["Zn", "2d", "1/3", "2/3", 0.3753], ["As", "2d", "1/3", "2/3", 0.7156]], "relaxed_in": "r²SCAN", "starting_structure": "a calculated one from the Open Quantum Materials Database"}, "values": {"has_imaginary_modes": false, "highest_frequency_cm-1": 214, "optical_frequencies_at_gamma_cm-1": [59, 59, 86, 86, 119, 124, 174, 174, 180, 184, 184, 187], "highest_longitudinal_frequency_at_gamma_cm-1": 214, "frequencies_at_zone_boundary_cm-1": {"A": [32, 32, 55, 55, 85, 85, 86, 104, 124, 175, 175, 183, 183, 199, 209], "L": [61, 63, 84, 86, 90, 108, 110, 136, 137, 172, 177, 180, 182, 184, 186], "M": [74, 75, 76, 92, 92, 93, 114, 126, 148, 171, 177, 180, 182, 184, 187]}, "dispersion_cm-1": {"(ζ, 0, 0)": {"ζ = 0": [0, 0, 0, 59, 59, 86, 87, 119, 124, 174, 180, 184, 184, 187, 214], "ζ = 1/8*": [26, 29, 50, 66, 75, 86, 91, 118, 122, 168, 174, 183, 185, 193, 212], "ζ = 1/4": [49, 50, 78, 88, 88, 92, 99, 118, 119, 160, 173, 181, 182, 198, 207], "ζ = 3/8*": [64, 68, 81, 88, 92, 98, 115, 121, 132, 168, 172, 179, 180, 194, 197], "ζ = 1/2": [74, 75, 76, 92, 92, 93, 114, 126, 148, 171, 177, 180, 182, 184, 187]}, "(ζ, ζ, 0)": {"ζ = 0": [0, 0, 0, 59, 59, 86, 87, 119, 124, 174, 180, 184, 184, 187, 214], "ζ = 1/6*": [49, 66, 84, 87, 95, 96, 102, 117, 118, 160, 175, 180, 181, 196, 203], "ζ = 1/4": [67, 80, 85, 91, 100, 103, 111, 125, 131, 165, 174, 178, 178, 189, 198], "ζ = 1/3*": [73, 82, 82, 88, 106, 106, 108, 134, 134, 169, 169, 177, 177, 185, 198], "ζ = 1/2": [74, 75, 76, 92, 92, 93, 114, 126, 148, 171, 177, 180, 182, 184, 187]}, "(0, 0, ζ)": {"ζ = 0": [0, 0, 0, 59, 59, 86, 86, 124, 150, 174, 174, 184, 184, 187, 210], "ζ = 1/8*": [11, 11, 25, 59, 59, 86, 86, 124, 145, 174, 174, 184, 184, 189, 210], "ζ = 1/4*": [21, 21, 49, 58, 58, 85, 85, 124, 133, 175, 175, 184, 184, 194, 210], "ζ = 3/8*": [29, 29, 56, 56, 71, 85, 85, 116, 124, 175, 175, 183, 183, 198, 209], "ζ = 1/2": [32, 32, 55, 55, 85, 85, 86, 104, 124, 175, 175, 183, 183, 199, 209]}}, "density_of_states": {"bin_width_cm-1": 20, "percent_of_modes": [0, 1, 4, 14, 17, 14, 9, 1, 20, 16, 3]}, "mean_frequency_cm-1": 128, "mean_frequency_by_element_cm-1": {"Ba": 90, "Zn": 123, "As": 153}, "debye_temperature_of_the_mean_frequency_K": 246, "widest_gap_cm-1": 9, "branch_groups": [{"branches": 9, "range_cm-1": [0, 150], "kinetic_energy_percent": {"Zn": 47, "Ba": 32, "As": 21}}, {"branches": 6, "range_cm-1": [159, 214], "kinetic_energy_percent": {"As": 68, "Zn": 30}}], "zero_point_energy_meV_per_atom": 23.9, "vibrational_free_energy_meV_per_atom": {"50 K": 23, "100 K": 18, "200 K": -6, "298 K": -42, "600 K": -195, "1000 K": -457}, "vibrational_entropy_J_per_K_mol_atoms": {"50 K": 5.1, "100 K": 15.2, "200 K": 29.9, "298 K": 39.4, "600 K": 56.5, "1000 K": 69.2}, "isochoric_heat_capacity_J_per_K_mol_atoms": {"50 K": 10.1, "100 K": 18.7, "200 K": 23.1, "298 K": 24.1, "600 K": 24.7, "1000 K": 24.9}, "isochoric_specific_heat_at_298_K_J_per_g_K": 0.288, "mean_on_site_force_constant_N_per_m": {"Ba": 73, "Zn": 66, "As": 113}, "rms_displacement_along_one_axis_at_298_K_Å": {"Ba": 0.097, "Zn": 0.108, "As": 0.089}, "rms_displacement_along_one_axis_at_0_K_Å": {"Ba": 0.039, "Zn": 0.049, "As": 0.042}, "rms_displacement_by_axis_at_298_K_Å": {"Ba": {"c": 0.101, "perpendicular to c": 0.094}, "Zn": {"c": 0.105, "perpendicular to c": 0.11}, "As": {"c": 0.089, "perpendicular to c": 0.089}}}, "ground_state": {"method": "r²SCAN", "program": "dft", "energy_above_hull_meV_per_atom": 39, "magnetic_order": "none"}, "notes_on_the_results": {"notes": ["The zone's boundary is listed only where a wave doubles the cell. The softest mode there has 39% of its kinetic energy on As, 34% on Ba and 28% on Zn, and moves the atoms mostly perpendicular to c.", "The remaining notes are on the crystal's structure and ground state.", "The crystal lies 39 meV per atom above another structure of this formula, a measured one (COD 7221354) in space group Pnma.", "At its size, the gap in r²SCAN is typically 20 to 40% too narrow, by our tests, and can be under half the real one."]}, "run_times": {"this_property": ["r²SCAN single point (5 atoms, 576 k-points): 23 s on 4 vCPUs (Intel Xeon).", "r²SCAN single point, 40 runs: from 15 s (5 atoms, 576 k-points) to 1.7 min (20 atoms, 144 k-points) on 16 vCPUs (Intel Xeon), summing to 30 min.", "r²SCAN DFPT permittivity and Born charges with their ground state (5 atoms, 375 k-points, further k-points of its own for the field's response): 25 s on 16 vCPUs (Intel Xeon).", "phonopy, phonon spectrum and thermal properties from given force constants (5 atoms): 3 s on 4 vCPUs (Intel Xeon).", "phonopy, phonon density of states from given force constants (5 atoms): 2 s on 4 vCPUs (Intel Xeon).", "phonopy, phonon dispersion from given force constants (5 atoms): 2 s on 4 vCPUs (Intel Xeon).", "Together these used 8.2 vCPU-hours."]}}